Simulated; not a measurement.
{"formula": "Hf3TaMn3Fe5", "space_group": "P3m1", "property": "electric field gradients and quadrupole couplings", "method": {"name": "r²SCAN", "program": "dft", "known_error": "In our tests on 74 crystals, none a known magnet or with a U, 83 quadrupole couplings lay typically 10% from the measured ones, but small ones can be far off, and in four salts with nearly degenerate d orbitals Fe's Mössbauer splittings were mostly 1.6 to 3 times too large."}, "notes": ["The gradients are for atoms at rest. Vzz is the tensor's principal value of largest size. A coupling is the size of eQVzz/h, for the isotope's tabulated quadrupole moment Q (Stone, IAEA, INDC(NDS)-0833, 2021). A site's number counts its element's sites in the structure's order.", "Spin–orbit coupling is left out, which can move the gradients at and beside Hf and Ta. In our tests it moved some heavy elements' by next to nothing, and Bi's in Bi₂Se₃ by over half.", "The gradients are those of the magnetic state, whose order, uneven filling of the orbitals or slight distortion can give a site a gradient or an asymmetry that the structure's symmetry forbids. Where it makes a site's atoms differ, the largest is given. An NQR line leaves out the hyperfine field of that order, which would split it.", "The remaining notes are on the crystal's structure and ground state.", "r²SCAN puts the magnetic metals Cr, Fe and Co too low in energy beside many of their compounds, so one that has been made can seem unstable, most of all where that element is among its competing phases.", "The magnetic orders were compared without spin–orbit coupling, which is strong on Ta, and can change which is lowest.", "r²SCAN can give a metal moments that are too large, or that the real one lacks, and can choose the wrong order."], "values": {"sites": {"Hf1": {"Vzz_1e21_V_per_m2": 0.5, "asymmetry": 0.0, "isotope": "177Hf", "quadrupole_coupling_size_MHz": 40.9, "highest_NQR_line_MHz": 8.76}, "Hf2": {"Vzz_1e21_V_per_m2": -0.22, "asymmetry": 0.0, "isotope": "177Hf", "quadrupole_coupling_size_MHz": 18.2, "highest_NQR_line_MHz": 3.9}, "Hf3": {"Vzz_1e21_V_per_m2": -1.21, "asymmetry": 0.0, "isotope": "177Hf", "quadrupole_coupling_size_MHz": 98.3, "highest_NQR_line_MHz": 21.1}, "Ta": {"Vzz_1e21_V_per_m2": -0.78, "asymmetry": 0.0, "isotope": "181Ta", "quadrupole_coupling_size_MHz": 60.2, "highest_NQR_line_MHz": 12.9}, "Mn": {"Vzz_1e21_V_per_m2": -2.42, "asymmetry": 0.01, "Vzz_axis": "at right angles to c", "isotope": "55Mn", "quadrupole_coupling_size_MHz": 19.3, "highest_NQR_line_MHz": 5.78}, "Fe1": {"Vzz_1e21_V_per_m2": -4.88, "asymmetry": 0.0}, "Fe2": {"Vzz_1e21_V_per_m2": -4.97, "asymmetry": 0.0}, "Fe3": {"Vzz_1e21_V_per_m2": -4.94, "asymmetry": 0.37}}}, "structure": {"cell": {"a": 4.986, "c": 8.03}, "sites": [["Hf", "1a", 0, 0, 0], ["Hf", "1a", 0, 0, 0.3796], ["Hf", "1b", "1/3", "2/3", 0.5056], ["Ta", "1b", "1/3", "2/3", 0.8771], ["Mn", "3d", 0.8329, 0.1671, 0.6952], ["Fe", "1c", "2/3", "1/3", 0.4392], ["Fe", "1c", "2/3", "1/3", 0.9439], ["Fe", "3d", 0.4986, 0.5014, 0.1888]], "relaxed_in": "r²SCAN", "starting_structure": "a calculated one, made by putting other elements into a structure from the Materials Project or the Crystallography Open Database and relaxing it with the learned potential PET-OMat"}, "ground_state": {"method": "r²SCAN", "program": "dft", "energy_above_hull_meV_per_atom": 61, "magnetic_order": "ferrimagnetic"}, "notes_on_the_results": {"notes": ["Among the atoms of Mn, Vzz lies along 3 different directions.", "By Löwdin's projections, Mn's d orbitals hold 5.86 electrons, and dxy + dx²−y² − (dxz + dyz)/2 − dz² is −0.11, with z along the axis of Vzz. These counts move charge from anions to cations, so they compare only between sites with like neighbours, and to about 0.03 electron. A positive imbalance makes Vzz more positive, but uneven p orbitals, which aren't counted, often outweigh it.", "At Hf1, Hf2, Hf3, Ta, Fe1, Fe2 and Fe3, a coarser mesh of k-points may change the gradient by up to a quarter, or by 0.04 × 10²¹ V/m² where it is small."]}, "run_times": {"this_property": ["r²SCAN single point with electric field gradients, 2 runs (12 atoms, spin-polarised): 58 s (600 k-points) and 1.9 min (1,352 k-points) on 16 vCPUs (AMD EPYC).", "r²SCAN single point (12 atoms, 600 k-points, spin-polarised): 60 s on 16 vCPUs (AMD EPYC).", "Together these used 63 vCPU-minutes."]}}